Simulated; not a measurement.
{"formula": "InNbF6", "space_group": "R-3", "property": "large polarons", "method": {"name": "r²SCAN, by Fröhlich's model and Feynman's solution of it, from the band masses, the Born charges and the vibrations at Γ", "program": "dft", "known_error": "In our tests on six simple semiconductors and halides, the electrons' coupling lay within 20% of the value that follows from measurements in five (listed by Devreese, arXiv:cond-mat/0004497) and was half of it in CuCl (whose measured phonon we took from memory), and holes, edges of d or f bands and compounds of Pb, Bi or Po weren't tested."}, "notes": ["Spin–orbit coupling is left out. Where an edge is made of the levels of In, other than s levels, it can change that carrier's mass severalfold, and the other values change with the mass.", "Masses are in electron masses, at the polar phonons' energy from each band edge, and α is the Fröhlich coupling. The model leaves out short-range forces, which can trap a carrier whatever its α.", "Here k is in the reciprocal vectors of the cell that is given.", "The remaining notes are on the crystal's structure and ground state.", "The gap of a halide in r²SCAN is typically 25 to 35% too narrow, by our tests."], "caution": "The crystal's structure or ground state is in some doubt; see the notes after the results.", "values": {"electron_frohlich_coupling": 18.8, "electron_polaron_binding_meV": null, "electron_polaron_mass_m_e": null, "hole_frohlich_coupling": 10.1, "hole_polaron_binding_meV": null, "hole_polaron_mass_m_e": null, "mean_longitudinal_polar_phonon_meV": 26}, "structure": {"cell": {"a": 5.365, "c": 18.197}, "sites": [["In", "3a", 0, 0, 0], ["Nb", "3b", 0, 0, 0.5], ["F", "18f", -0.0133, 0.2814, 0.5614]], "relaxed_in": "r²SCAN", "starting_structure": "a calculated one, made by putting other elements into a structure from the Materials Project or the Crystallography Open Database and relaxing it with the learned potential PET-OMat"}, "ground_state": {"method": "r²SCAN", "program": "dft", "energy_above_hull_meV_per_atom": 24, "magnetic_order": "none"}, "notes_on_the_results": {"notes": ["ε∞ is 2.61 and ε₀ is too large to be sure of, and 1/ε∞ − 1/ε₀, as a mean over directions, is 0.332. The longitudinal polar modes that screen most lie between 9 and 84 meV. One mean stands for them only roughly.", "Electrons, at the zone-boundary point k = (0.5, 0, 0.5): the conductivity mass is 5.2, and α uses ⟨√m⟩² = 5.0. Summed over the polar modes, α is 18.78, and with a mean phonon of 26 meV the length √(ħ/2mω) is 5.4 Å. The polaron is bound by 1050 meV, and its mass is 15000. With the band's anisotropy, the coupling adds to the polaron's mass, to first order, as α = 22.77 would in a round band. By direction and band, the masses run from about 2.1 to 22 or more, so one mass stands for them only roughly. The polaron's binding and mass count as no value, since so strongly coupled a carrier may well trap itself and hop, which a large polaron's model doesn't describe.", "Holes, at the zone-boundary point k = (0.5, 0, 0.5): the conductivity mass is 1.5, and α uses ⟨√m⟩² = 1.5. Summed over the polar modes, α is 10.13, and with a mean phonon of 26 meV the length √(ħ/2mω) is 10.0 Å. The polaron is bound by 359 meV, and its mass is 190. The polaron's binding and mass count as no value, since so strongly coupled a carrier may well trap itself and hop, which a large polaron's model doesn't describe. Another valley at the zone-boundary point k = (0, 0, 1.5), 0.11 eV further from the gap, is left out.", "Each band within 0.12 eV of an edge is calculated out to 0.4 Å⁻¹ from it, and interpolated smoothly between the calculated directions. The conductivity mass is from the carriers' mean squared speed in those bands, by Boltzmann's weights. Their kT is set to two fifths of the phonons' energy, so that a parabolic band's current would be carried at that energy.", "For the coupling and the range of masses, a band is taken as a parabola in each direction, which understates α and the polaron's mass where it flattens further out. Where it doesn't reach the phonons' energy, the parabola is fitted where it comes nearest to that, and is rough. In the coupling, a split-off band counts by its Boltzmann factor at 300 K, or is left out if it's over 0.04 eV away and flat in some direction. A polaron's mass is the conductivity mass times the factor that Feynman's whole solution gives for the ellipsoid that best fits its band.", "The remaining notes are on the crystal's structure and ground state.", "The crystal's relaxation moved far from the starting structure.", "The crystal lies 24 meV per atom above another structure of this formula, one from our own calculations in space group P2/c."]}, "run_times": {"this_property": ["r²SCAN DFPT Γ-point phonons, permittivity and Born charges with their ground state (8 atoms, 81 k-points, further k-points of its own for the field's response): 20 s on 16 vCPUs (AMD EPYC).", "r²SCAN single point with band energies (8 atoms, 81 k-points, bands at 189 k-points): 6 s on 16 vCPUs (AMD EPYC).", "r²SCAN single point with band energies, 3 runs (8 atoms, 81 k-points, bands at 22 k-points): 6 s each on 4 vCPUs (AMD EPYC), summing to 18 s.", "Together these used 8.1 vCPU-minutes."]}}